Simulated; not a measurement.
{"formula": "Ba6TeSe3S2", "space_group": "C2/m", "property": "refractive index and optical absorption", "method": {"name": "r²SCAN+rVV10 by independent particles, moved to HSE06's gap, without excitons, local fields, phonons or spin–orbit coupling", "program": "dft", "known_error": "In our tests on 54 crystals with direct gaps over 1.2 eV, it missed the refractive index measured below the gap by 3% on average, while Abbe numbers were about a quarter too high, and absorption near the edge was often only half the measured."}, "notes": ["If p, d or f levels of Te form a band edge, spin–orbit coupling mixes them, which can brighten a weak or forbidden transition, though not one that parity forbids, and can shrink the spread between polarisations.", "The onsets share the error of HSE06's gap. In our tests on 150 semiconductors to which it gave 1 to 4 eV, HSE06 missed the measured gap by 0.3 eV on average, and was up to about 1 eV too narrow in ionic ones.", "Coordinates of k are in the reciprocal axes of the conventional cell.", "The remaining notes are on the crystal's structure and ground state.", "The gap in r²SCAN+rVV10 is typically 20 to 30% too narrow, by our tests.", "With spin–orbit coupling a gap in r²SCAN+rVV10 is usually too narrow, so it needn't be nearer the real one than the gap without."], "caution": "Some of these results are doubtful; see the notes after them.", "values": {"refractive_index_at_long_wavelengths": 2.2, "electronic_permittivity": 4.83, "refractive_index_at_589_nm": 2.34, "birefringence_at_long_wavelengths": 0.002, "birefringence_at_589_nm": 0.008, "abbe_number": null, "onset_of_direct_absorption_at_1_per_μm_eV": 2.84, "onset_above_band_gap_eV": 0.3, "onset_of_direct_absorption_at_10_per_μm_eV": 3.17, "direct_absorption_at_589_nm_per_μm": 0, "efficiency_of_an_ideal_solar_cell_0.5_μm_thick_by_direct_absorption_percent": 7.4}, "structure": {"cell": {"a": 20.36, "b": 4.671, "c": 9.36, "beta": 103.25}, "sites": [["Ba", "4i", 0.1692, 0, 0.5786], ["Ba", "4i", 0.1714, 0, 0.0923], ["Ba", "4i", 0.4971, 0, 0.7367], ["Te", "2a", 0, 0, 0], ["Se", "2c", 0, 0, 0.5], ["Se", "4i", 0.3349, 0, 0.169], ["S", "4i", 0.3315, 0, 0.6632]], "relaxed_in": "r²SCAN+rVV10", "starting_structure": "a calculated one from the Alexandria database"}, "ground_state": {"method": "r²SCAN+rVV10", "program": "dft", "energy_above_hull_meV_per_atom": 25, "magnetic_order": "none"}, "notes_on_the_results": {"notes": ["Every transition is moved up by 0.47 eV, which makes the least direct gap 2.59 eV, as in HSE06. The band gap in HSE06 is 2.54 eV, and without phonons nothing is absorbed between the two.", "The transition across r²SCAN+rVV10's least direct gap, at the zone-boundary point k = (1, 0, 0), is weak: its Kane energy 2|p|²/m is 0.38 eV, as a mean over polarisations. The first transition at that point whose mean Kane energy is 1 eV or more lies 0.41 eV higher.", "Some polarisation reaches 1 per μm at 2.65 eV, and at 2.94 eV all of them do, a spread of 0.29 eV. The first polarisation lies along b and the last at 45° from a, 90° apart.", "Up to 10 eV, the mean ε₂, smoothed, has a peak of 7.5 at 6.7 eV.", "The mean index rises by 0.1491 from 656 to 486 nm, for an Abbe number of 9.0, which doesn't count, since the crystal absorbs at or near those wavelengths.", "Sunlight (AM1.5G) offers 5.7 mA/cm² above the band gap of 2.54 eV, of which a film 500 nm thick on a mirror, with no reflection at its front, absorbs 3.6 by direct transitions. With only the radiative loss of a perfect absorber with that gap, a film's efficiency would be 7.4%.", "Spin–orbit coupling, which is left out, narrows the least direct gap by 0.19 eV, and may move the onsets by as much."]}, "run_times": {"this_property": ["HSE06 single point with band energies (12 atoms, 25 k-points, bands at 8 k-points): 41 s on 16 vCPUs (AMD EPYC).", "r²SCAN+rVV10 single point with independent-particle optics, 2 runs (12 atoms, 36 k-points): 46 s (1 k-point for the optics, 55 empty bands) and 21 min (104 empty bands) on 4 vCPUs (AMD EPYC).", "Together these used 99 vCPU-minutes."]}}